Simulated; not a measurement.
{"formula": "CaAu3Sn3", "space_group": "P2_1/m", "property": "relaxed structure and formation energy", "method": {"name": "r²SCAN", "program": "dft", "known_error": "On alloys and other crystals with few anions or none in our tests, it missed measured formation enthalpies by 0.05 eV per atom and volumes by 1.5% on average. Its competing phases and elements may have used any of our builds. Put on one zero, their energies agreed within 0.13 meV per atom in nine of ten, but about one magnetic run in fifty ended in another state."}, "notes": ["DFT took every step of the relaxation. No distortion of lower symmetry was looked for, except any that an order of spins or orbitals brings, so the crystal may be unstable against one.", "The values with spin–orbit coupling rest on a further run, with no atom moved. All the others leave it out.", "The hull is built from a list of measured and predicted phases of these elements, in the same method. Most of those were relaxed by a learned potential and then loosely by DFT, which in a few left the potential's cell as it was.", "In our tests the cohesive energies of 22 transition metals missed by 0.4 eV per atom on average, and a compound carries its elements' errors in proportion.", "The states at the Fermi level are averaged over about 0.1 eV.", "A label such as Au1 counts that element's sites, in the structure's order.", "The formation energy is relative to fcc Ca, fcc Au and grey Sn.", "Our list of phases has no other structure of this formula, so none was compared.", "r²SCAN puts grey tin, the reference for Sn, about 0.1 eV per atom too far below white tin, the metal (against the real difference in Mehl et al., arXiv:2010.07168). So a metal's formation energy can be about 0.1 eV too high for each Sn atom, as our fit to measured intermetallics also finds, with a wide scatter. That changes its energy above the hull only where elemental Sn is a competing phase."], "values": {"formation_energy_eV_per_atom": -0.343, "energy_above_hull_meV_per_atom": 75, "cohesive_energy_eV_per_atom": 3.5, "band_gap_eV": 0.0, "states_at_fermi_level_per_eV_per_atom": 0.36, "unenhanced_sommerfeld_coefficient_mJ_per_K2_per_mol_of_atoms": 0.86, "density_g_per_cm3": 9.86, "volume_Å3_per_atom": 23.74, "magnetic_order": "none", "formation_energy_with_spin_orbit_eV_per_atom": -0.343, "band_gap_with_spin_orbit_eV": 0.0, "states_at_fermi_level_with_spin_orbit_per_eV_per_atom": 0.38, "dimensions_of_bonding": 3, "is_polar": false, "nearest_neighbours_Å": {"Au–Sn": 2.76, "Ca–Au": 3.08}, "neighbours": {"Ca": "9 Au at 3.08 to 3.46 Å and 5 Sn at 3.49 to 3.78 Å [2 more Sn at 3.94 Å]", "Au1": "4 Sn (1 at 2.80, 1 at 2.87 and 2 at 2.99 Å), 3 Au (2 at 2.96 and 1 at 3.33 Å) and 3 Ca (2 at 3.08 and 1 at 3.46 Å)", "Au2": "4 Sn (1 at 2.76, 1 at 2.81 and 2 at 2.98 Å), 3 Au (2 at 2.90 and 1 at 3.33 Å) and 3 Ca (2 at 3.16 and 1 at 3.18 Å)", "Au3": "4 Sn (1 at 2.78, 1 at 2.83 and 2 at 2.98 Å), 2 Au at 2.92 Å and 3 Ca (2 at 3.14 and 1 at 3.30 Å)", "Sn1": "4 Au (1 at 2.83, 1 at 2.87 and 2 at 2.98 Å), 4 Sn (2 at 3.22 and 2 at 3.50 Å) and 1 Ca at 3.68 Å [2 more Ca at 3.94 Å]", "Sn2": "4 Au (1 at 2.78, 1 at 2.81 and 2 at 2.98 Å), 4 Sn (2 at 3.27 and 2 at 3.50 Å) and 3 Ca (1 at 3.77 and 2 at 3.78 Å)", "Sn3": "4 Au (1 at 2.76, 1 at 2.80 and 2 at 2.99 Å), 4 Sn (2 at 3.22 and 2 at 3.27 Å) and 1 Ca at 3.49 Å [2 more Ca at 4.16 Å]"}, "lowest_mixture_of_other_formulas": [{"formula": "AuSn", "space_group": "P6_3/mmc", "share_of_atoms": 0.571, "formation_energy_eV_per_atom": -0.13, "structure_is_from": "the Materials Project"}, {"formula": "CaAuSn", "space_group": "Pnma", "share_of_atoms": 0.429, "formation_energy_eV_per_atom": -0.802, "structure_is_from": "the Materials Project"}], "energy_above_that_mixture_meV_per_atom": 75}, "structure": {"cell": {"a": 8.637, "b": 4.687, "c": 9.241, "beta": 117.31}, "sites": [["Ca", "2e", 0.1692, 0.25, 0.3191], ["Au", "2e", 0.0108, 0.25, 0.6023], ["Au", "2e", 0.5826, 0.25, 0.4736], ["Au", "2e", 0.8903, 0.25, 0.9279], ["Sn", "2e", 0.2272, 0.25, 0.9483], ["Sn", "2e", 0.5291, 0.25, 0.751], ["Sn", "2e", 0.7474, 0.25, 0.2791]], "relaxed_in": "r²SCAN", "before_relaxation": {"source": "a calculated one from the Alexandria database", "space_group": "P2_1/m", "cell": {"a": 8.662, "b": 4.812, "c": 8.97, "beta": 115.98}, "sites": [["Ca", "2e", 0.1752, 0.25, 0.3257], ["Au", "2e", 0.0171, 0.25, 0.608], ["Au", "2e", 0.5811, 0.25, 0.4747], ["Au", "2e", 0.8948, 0.25, 0.926], ["Sn", "2e", 0.2432, 0.25, 0.9606], ["Sn", "2e", 0.5274, 0.25, 0.766], ["Sn", "2e", 0.7544, 0.25, 0.2777]]}}, "notes_on_the_results": {"notes": ["No lower state came from starting with parallel spins."]}, "run_times": {"relaxation_and_ground_state": ["The learned potential PET-MAD, first guess at the structure, which DFT may not use (14 atoms): 12 s on 4 vCPUs (AMD EPYC).", "r²SCAN single point, 4 runs (14 atoms): from 27 s (112 k-points, light settings) to 47 s (120 k-points, light settings) on 4 vCPUs (Intel Xeon), summing to 2.3 min.", "r²SCAN single point, 6 runs (14 atoms): from 17 s (120 k-points, spin-polarised, light settings) to 26 s (288 k-points) on 16 vCPUs (Intel Xeon), summing to 2.0 min.", "r²SCAN relaxation, 3 runs (14 atoms): from 10 s (48 k-points, 6 steps) to 87 s (120 k-points, 12 steps) on 16 vCPUs (Intel Xeon), summing to 2.1 min.", "r²SCAN single point with band energies (14 atoms, 144 k-points, bands at 208 k-points): 69 s on 16 vCPUs (Intel Xeon).", "r²SCAN single point with density of states (14 atoms, 60 k-points, 480-point k-mesh for the density of states): 26 s on 16 vCPUs (Intel Xeon).", "r²SCAN+SOC single point with density of states (14 atoms, 60 k-points, 480-point k-mesh for the density of states): 87 s on 16 vCPUs (Intel Xeon).", "Together these used 2.1 vCPU-hours."]}}